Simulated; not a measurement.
{"formula": "Sr4Bi3F17", "space_group": "P1", "property": "Bader charges", "method": {"name": "r²SCAN, with Bader's analysis of the density", "program": "our DFT code", "known_error": "In our tests on over 100 crystals, our DFT code's and VASP's mean charges of an element differed by 0.01 e in the median, and by about 0.3 e at most, in perchlorates, where our DFT code's match a calculation with all the electrons."}, "notes": ["Sites are numbered by element in the order of the structure's list, and are given only where an element's atoms differ by 0.05 e or more.", "A Bader charge is not an oxidation state: in a salt it's usually smaller, and in an alloy it also counts how the atoms share the space.", "Our own script averages the atoms' charges, and gives any maximum of the density on a bond between two like atoms of a non-metal or metalloid to those atoms.", "The values leave out spin–orbit coupling.", "The remaining notes are on the crystal's structure and ground state.", "Without spin–orbit coupling, the gap in r²SCAN of a compound of Pb, Bi or Po can be far wider than the real one, as it is in PbTe and Bi₂Te₃.", "With spin–orbit coupling a gap in r²SCAN is usually too narrow, so it needn't be nearer the real one than the gap without."], "caution": "The crystal's structure or ground state is in some doubt; see the notes after the results.", "structure": {"cell": {"a": 9.132, "b": 9.16, "c": 9.196, "alpha": 73.14, "beta": 73.11, "gamma": 73.37}, "sites": [["Sr", "1a", 0, 0, 0], ["Sr", "1a", 0.037, 0.6392, 0.7886], ["Sr", "1a", 0.2024, 0.9529, 0.3564], ["Sr", "1a", 0.2507, 0.5943, 0.1528], ["Sr", "1a", 0.3541, 0.2056, 0.9459], ["Sr", "1a", 0.4025, 0.8556, 0.7461], ["Sr", "1a", 0.5619, 0.164, 0.3181], ["Sr", "1a", 0.6062, 0.8034, 0.0972], ["Bi", "1a", 0.1214, 0.2823, 0.5968], ["Bi", "1a", 0.4547, 0.518, 0.5078], ["Bi", "1a", 0.6846, 0.4419, 0.8925], ["Bi", "1a", 0.7668, 0.0756, 0.6662], ["Bi", "1a", 0.8456, 0.7456, 0.4344], ["Bi", "1a", 0.9212, 0.3533, 0.2134], ["F", "1a", 0.0178, 0.0651, 0.7002], ["F", "1a", 0.0573, 0.5637, 0.5215], ["F", "1a", 0.0555, 0.8257, 0.257], ["F", "1a", 0.0958, 0.1494, 0.1238], ["F", "1a", 0.1137, 0.2509, 0.3522], ["F", "1a", 0.1391, 0.4411, 0.0287], ["F", "1a", 0.1657, 0.7585, 0.9145], ["F", "1a", 0.2288, 0.1116, 0.7997], ["F", "1a", 0.2592, 0.4149, 0.7127], ["F", "1a", 0.2799, 0.74, 0.5923], ["F", "1a", 0.305, 0.9023, 0.0463], ["F", "1a", 0.3272, 0.0605, 0.5087], ["F", "1a", 0.3374, 0.391, 0.3921], ["F", "1a", 0.3766, 0.6961, 0.298], ["F", "1a", 0.4416, 0.0402, 0.1879], ["F", "1a", 0.4623, 0.3607, 0.075], ["F", "1a", 0.5093, 0.651, 0.9736], ["F", "1a", 0.5063, 0.5343, 0.7397], ["F", "1a", 0.5467, 0.2412, 0.5927], ["F", "1a", 0.5549, 0.9789, 0.8398], ["F", "1a", 0.6181, 0.6925, 0.4083], ["F", "1a", 0.638, 0.4297, 0.298], ["F", "1a", 0.6417, 0.9412, 0.5392], ["F", "1a", 0.6633, 0.2001, 0.8665], ["F", "1a", 0.7617, 0.9227, 0.2134], ["F", "1a", 0.7678, 0.6544, 0.7141], ["F", "1a", 0.7901, 0.2387, 0.095], ["F", "1a", 0.8118, 0.56, 0.0147], ["F", "1a", 0.843, 0.1342, 0.385], ["F", "1a", 0.8438, 0.8749, 0.894], ["F", "1a", 0.8463, 0.3306, 0.5806], ["F", "1a", 0.9505, 0.5832, 0.2598], ["F", "1a", 0.9672, 0.3544, 0.8208], ["F", "1a", 0.9643, 0.8605, 0.5606]], "relaxed_in": "r²SCAN", "starting_structure": "a guess, made by putting other elements into another crystal's structure, and relaxing or resizing it with learned potentials"}, "values": {"mean_charges_e": {"Sr": 1.74, "Bi": 2.28, "F": -0.81}, "charges_of_unlike_sites_e": {"F1": -0.79, "F2": -0.8, "F3": -0.81, "F4": -0.81, "F5": -0.79, "F6": -0.83, "F7": -0.85, "F8": -0.81, "F9": -0.81, "F10": -0.83, "F11": -0.85, "F12": -0.83, "F13": -0.81, "F14": -0.81, "F15": -0.85, "F16": -0.83, "F17": -0.81, "F18": -0.8, "F19": -0.8, "F20": -0.82, "F21": -0.8, "F22": -0.8, "F23": -0.81, "F24": -0.79, "F25": -0.83, "F26": -0.8, "F27": -0.81, "F28": -0.81, "F29": -0.8, "F30": -0.83, "F31": -0.8, "F32": -0.8, "F33": -0.8, "F34": -0.81}, "mean_basin_volumes_Å3": {"Sr": 16.3, "Bi": 15.5, "F": 13.6}}, "ground_state": {"method": "r²SCAN", "program": "our DFT code", "energy_above_hull_meV_per_atom": 0, "magnetic_order": "none"}, "notes_on_the_results": {"notes": ["The remaining notes are on the crystal's structure and ground state.", "The ground state's band edges weren't searched for again with spin–orbit coupling, so its gap with that may be too wide."]}, "run_times": {"this_property": ["Our DFT code, r²SCAN single point with Bader charges (48 atoms, 4×4×4 k-mesh): 69 s on 16 vCPUs (AMD EPYC)."]}}